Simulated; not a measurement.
{"formula": "BaFe2S3", "space_group": "Pm", "property": "phonon spectrum", "method": {"name": "harmonic phonons by finite displacements in r²SCAN", "program": "Our DFT code for the forces and phonopy 4.13 for the interpolation, with our own scripts for the force constants and sums", "known_error": "In our tests of r²SCAN, 11 of 136 crystals with a measured structure had an imaginary mode, and in 7 crystals whose lowest mode was at 20i to 73i cm⁻¹, VASP's lay within 9 cm⁻¹ of it."}, "notes": ["Those differ slightly, which adds to the error of any difference between the runs, and can by itself fail a check.", "The force constants are from frozen waves at 8 distinct wavevectors, on a superlattice that is at least 10 Å across.", "The LO–TO splitting is from Born charges and ε∞ found by perturbation theory in our DFT code with PBEsol+U, on the crystal as relaxed in PBEsol+U, with a U of 3.5 eV on Fe, so the longitudinal modes and the highest frequency are less sure than the rest.", "The optical frequencies at Γ are without the shift of the longitudinal modes.", "The zone's boundary is listed only where a wave doubles the cell.", "The dispersion's lines are in the reciprocal axes of the conventional cell, and run from Γ up to the wave that doubles the primitive cell. A point with * is interpolated, which is least sure for the lowest branches, and can make a real mode imaginary. At ζ = 0 the longitudinal modes have their shift for that direction.", "A negative frequency is an imaginary one.", "Wavevectors q are in the reciprocal axes of the conventional cell.", "The remaining notes are on the crystal's structure and ground state.", "The crystal's structure is within 0.1 Å of space group Amm2.", "r²SCAN can choose the wrong magnetic order, or give one to a crystal that really has none."], "caution": "Some of these results are doubtful; see the notes after them.", "structure": {"cell": {"a": 7.314, "b": 5.238, "c": 7.32, "beta": 106}, "sites": [["Ba", "1a", 0, 0, 0], ["Ba", "1b", 0.3894, 0.5, 0.6129], ["Fe", "2c", 0.5454, 0.2394, 0.1621], ["Fe", "2c", 0.8427, 0.2397, 0.4551], ["S", "1a", 0.105, 0, 0.4717], ["S", "1a", 0.5231, 0, 0.8986], ["S", "1a", 0.5645, 0, 0.4422], ["S", "1b", 0.2905, 0.5, 0.1378], ["S", "1b", 0.8065, 0.5, 0.1934], ["S", "1b", 0.871, 0.5, 0.711]], "relaxed_in": "r²SCAN", "starting_structure": "a measured one from the Crystallography Open Database"}, "values": {"has_imaginary_modes": true, "most_imaginary_frequency_cm-1": -14, "most_imaginary_at": "q = (1/2, 0, 1/2)", "highest_frequency_cm-1": 401, "optical_frequencies_at_gamma_cm-1": [36, 59, 63, 67, 71, 76, 79, 101, 123, 128, 134, 134, 136, 150, 154, 163, 193, 204, 223, 251, 269, 270, 275, 289, 289, 313, 315, 325, 330, 350, 363, 384, 391], "highest_longitudinal_frequency_at_gamma_cm-1": 398, "frequencies_at_zone_boundary_cm-1": {"q = (1/2, 0, 1/2)": [-14, 45, 49, 57, 61, 65, 69, 75, 77, 93, 95, 128, 130, 133, 142, 146, 154, 162, 175, 193, 196, 215, 251, 268, 272, 273, 287, 291, 304, 317, 324, 334, 361, 365, 379, 401], "q = (1/2, 0, 0)": [25, 46, 49, 52, 54, 66, 69, 76, 80, 86, 101, 108, 129, 134, 135, 150, 154, 155, 169, 193, 202, 216, 251, 269, 270, 276, 287, 291, 307, 319, 324, 340, 354, 365, 384, 396], "q = (0, 0, 1/2)": [26, 46, 49, 51, 54, 63, 68, 74, 82, 87, 102, 107, 129, 133, 134, 150, 154, 155, 170, 193, 202, 216, 251, 270, 270, 275, 288, 290, 307, 319, 325, 340, 353, 365, 384, 396], "q = (1/2, 1/2, 0)": [40, 45, 57, 59, 69, 72, 77, 79, 93, 94, 108, 108, 116, 122, 148, 158, 160, 162, 170, 171, 179, 190, 256, 279, 283, 283, 289, 290, 307, 319, 327, 342, 351, 351, 375, 381], "q = (0, 1/2, 1/2)": [41, 45, 55, 56, 68, 72, 77, 80, 93, 95, 107, 107, 116, 120, 148, 157, 160, 163, 170, 171, 179, 190, 256, 279, 284, 284, 289, 290, 307, 319, 327, 343, 351, 351, 376, 380], "q = (1/2, 1/2, 1/2)": [42, 47, 49, 52, 65, 68, 88, 90, 93, 97, 105, 107, 132, 140, 147, 147, 148, 158, 177, 178, 180, 188, 255, 281, 282, 284, 286, 288, 305, 317, 327, 339, 351, 358, 372, 385], "q = (0, 1/2, 0)": [54, 56, 57, 59, 70, 74, 79, 80, 82, 83, 86, 90, 128, 131, 148, 149, 153, 165, 169, 170, 178, 192, 263, 277, 284, 286, 289, 289, 308, 327, 328, 337, 350, 353, 372, 381]}, "dispersion_cm-1": {"(ζ, 0, 0)": {"ζ = 0": [0, 0, 0, 37, 59, 63, 67, 75, 79, 98, 101, 124, 128, 134, 135, 138, 150, 154, 163, 193, 205, 223, 251, 269, 270, 276, 289, 289, 313, 319, 325, 339, 354, 364, 385, 394], "ζ = 1/4*": [19, 27, 38, 49, 58, 62, 66, 74, 78, 95, 101, 115, 128, 134, 136, 145, 152, 154, 166, 193, 203, 220, 251, 269, 270, 276, 288, 290, 310, 319, 324, 340, 354, 365, 384, 395], "ζ = 1/2": [25, 46, 49, 52, 54, 66, 69, 76, 80, 86, 101, 108, 129, 134, 135, 150, 154, 155, 169, 193, 202, 216, 251, 269, 270, 276, 287, 291, 307, 319, 324, 340, 354, 365, 384, 396]}, "(0, ζ, 0)": {"ζ = 0": [0, 0, 0, 36, 59, 63, 67, 71, 76, 90, 101, 123, 129, 134, 134, 136, 150, 154, 163, 193, 204, 223, 257, 269, 275, 280, 289, 296, 313, 315, 329, 330, 350, 363, 384, 391], "ζ = 1/4*": [36, 38, 50, 57, 62, 65, 69, 71, 72, 101, 102, 111, 114, 124, 137, 144, 150, 160, 167, 186, 197, 205, 261, 274, 278, 282, 290, 293, 312, 319, 329, 332, 349, 359, 378, 386], "ζ = 1/2": [54, 56, 57, 59, 70, 74, 79, 80, 82, 83, 86, 90, 128, 131, 148, 149, 153, 165, 169, 170, 178, 192, 263, 277, 284, 286, 289, 289, 308, 327, 328, 337, 350, 353, 372, 381]}, "(0, 0, ζ)": {"ζ = 0": [0, 0, 0, 37, 59, 63, 67, 71, 79, 101, 101, 123, 128, 134, 136, 139, 150, 154, 163, 193, 205, 223, 251, 269, 270, 276, 289, 289, 313, 319, 325, 339, 354, 364, 385, 393], "ζ = 1/4*": [19, 27, 39, 50, 56, 62, 64, 73, 76, 97, 101, 114, 129, 134, 136, 145, 152, 154, 166, 193, 204, 220, 251, 269, 270, 275, 288, 290, 310, 319, 325, 340, 353, 365, 384, 395], "ζ = 1/2": [26, 46, 49, 51, 54, 63, 68, 74, 82, 87, 102, 107, 129, 133, 134, 150, 154, 155, 170, 193, 202, 216, 251, 270, 270, 275, 288, 290, 307, 319, 325, 340, 353, 365, 384, 396]}}, "density_of_states": {"bin_width_cm-1": 25, "percent_of_modes": [1, 5, 13, 9, 8, 7, 10, 6, 2, 0, 5, 11, 6, 6, 6, 5, 0], "percent_imaginary": "<0.1"}, "mean_frequency_cm-1": null, "zero_point_energy_meV_per_atom": null, "vibrational_entropy_J_per_K_mol_atoms": null, "isochoric_heat_capacity_J_per_K_mol_atoms": null}, "ground_state": {"method": "r²SCAN", "program": "our DFT code", "energy_above_hull_meV_per_atom": 0, "magnetic_order": "antiferromagnetic"}, "notes_on_the_results": {"notes": ["There are imaginary modes at 1 of the 8 wavevectors that were calculated. The lowest calculated mode is 14i cm⁻¹ at q = (1/2, 0, 1/2). It has 53% of its kinetic energy on S and 41% on Ba. S moves furthest. So the crystal would probably distort at 0 K, unless zero-point motion prevents it. Heat can make such a structure stable, which harmonic phonons can't show.", "The sums over the modes don't count as values, since they need every mode to be real. With every imaginary mode taken as a real one of the same size, the sums over the zone give a mean frequency of 191 cm⁻¹, a zero-point energy of 35.6 meV per atom, and at 298 K an entropy of 33.4 and a heat capacity of 22.8 J/(K·mol of atoms). The lowest gap in the spectrum runs from 223 to 251 cm⁻¹.", "The forces are those of its calculated antiferromagnetic order at 0 K.", "The remaining notes are on the crystal's structure and ground state.", "The crystal's relaxation began in space group Cmcm with 12 atoms in the primitive cell, and didn't keep that symmetry.", "Without a U, the gap in r²SCAN of a compound with moments on an open d shell can be several times too narrow."]}, "run_times": {"this_property": ["Our DFT code, r²SCAN single point, 183 runs (spin-polarised): from 44 s (24 atoms, 64 k-points) to 4.1 min (48 atoms, 32 k-points) on 16 vCPUs, summing to 5.4 h.", "Our DFT code, PBEsol+U single point (24 atoms, 24 k-points, spin-polarised): 46 s on 4 vCPUs (AMD EPYC).", "Our DFT code, PBEsol+U relaxation (24 atoms, 24 k-points, spin-polarised, 6 steps): 55 s on 16 vCPUs (AMD EPYC).", "Our DFT code, PBEsol+U single point (24 atoms, 90 k-points, spin-polarised): 37 s on 16 vCPUs (AMD EPYC).", "Our DFT code, PBEsol+U single point with band energies, 2 runs (24 atoms, 90 k-points, spin-polarised): 1.8 min (bands at 21 k-points) and 2.2 min (bands at 34 k-points) on 16 vCPUs (AMD EPYC).", "Our DFT code, PBEsol+U DFPT permittivity and Born charges with their ground state (24 atoms, 45 k-points, 96-point k-mesh for the field's response in a reduced basis, spin-polarised): 20 min on 16 vCPUs (AMD EPYC).", "phonopy, phonon spectrum and thermal properties from given force constants (12 atoms): 7 s on 4 vCPUs (Intel Xeon).", "phonopy, phonon density of states from given force constants (12 atoms): 3 s on 4 vCPUs (Intel Xeon).", "phonopy, phonon dispersion from given force constants (12 atoms): 1 s on 4 vCPUs (Intel Xeon).", "Together these used 94 vCPU-hours."]}}